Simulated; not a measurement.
{"formula": "C7H10FO7PS", "space_group": "P-1", "property": "spin–orbit splittings at the band edges", "method": {"name": "r²SCAN with spin–orbit coupling", "program": "dft", "known_error": "In our tests on 11 semiconductors with no atom heavier than tellurium, r²SCAN's split-off energies were typically 5% under the measured ones (in Carrier and Wei, arXiv:cond-mat/0403409), while its gaps are usually too narrow, and its spin splittings have had only one test against measurement (Sakano et al., arXiv:1205.3005)."}, "notes": ["The bands, and so the gap, were made self-consistent with spin–orbit coupling, with no atom moved.", "The crystal has an inversion, which with time reversal keeps every level twofold, so no band's spins are split.", "Coordinates of k are in the reciprocal axes of the conventional cell.", "The remaining notes are on the crystal's structure and ground state.", "In a crystal of molecules, the gap in r²SCAN+rVV10 was typically 35 to 45% narrower than by G₀W₀ in our tests."], "values": {"r²SCAN_gap_without_the_coupling_eV": 4.61, "r²SCAN_gap_with_the_coupling_eV": 4.61, "valence_top_at": "near k = (0.33, 0, 0)", "conduction_bottom_at": "zone-boundary point k = (0.5, 0, 0)", "valence_spin_splitting_meV": 0, "valence_spin_splitting_coefficient_α_eV_Å": 0, "conduction_spin_splitting_meV": 0, "conduction_spin_splitting_coefficient_α_eV_Å": 0}, "structure": {"cell": {"a": 7.805, "b": 8.429, "c": 8.848, "alpha": 96.19, "beta": 105.75, "gamma": 110.44}, "sites": [["C", "2i", 0.0021, 0.3665, 0.1571], ["C", "2i", 0.0564, 0.5332, 0.2503], ["C", "2i", 0.081, 0.3988, 0.7437], ["C", "2i", 0.1437, 0.2845, 0.1493], ["C", "2i", 0.1944, 0.7305, 0.9256], ["C", "2i", 0.2761, 0.496, 0.8265], ["C", "2i", 0.3282, 0.6613, 0.9132], ["H", "2i", 0.0368, 0.27, 0.673], ["H", "2i", 0.1086, 0.212, 0.027], ["H", "2i", 0.2173, 1.0057, 0.7394], ["H", "2i", 0.2442, 0.8604, 0.9979], ["H", "2i", 0.261, 0.3576, 0.479], ["H", "2i", 0.2931, 0.379, 0.1864], ["H", "2i", 0.2967, 0.9727, 0.3249], ["H", "2i", 0.3255, 0.9288, 0.617], ["H", "2i", 0.3845, 0.4453, 0.8205], ["H", "2i", 0.4358, 0.1274, 0.7224], ["P", "2i", 0.1308, 0.1317, 0.2763], ["O", "2i", 0.065, 0.0149, 0.7732], ["O", "2i", 0.1813, 0.2304, 0.4532], ["O", "2i", 0.2892, 0.0635, 0.2628], ["O", "2i", 0.3035, 0.8314, 0.4374], ["O", "2i", 0.3491, 0.5721, 0.5004], ["O", "2i", 0.3502, 0.006, 0.7203], ["O", "2i", 0.421, 0.6794, 0.2699], ["S", "2i", 0.2993, 0.6598, 0.3727], ["F", "2i", 0.4826, 0.2403, 0.0111]], "relaxed_in": "r²SCAN+rVV10", "starting_structure": "a measured one from the Crystallography Open Database"}, "ground_state": {"method": "r²SCAN+rVV10", "program": "dft", "energy_above_hull_meV_per_atom": 188, "magnetic_order": "none"}, "notes_on_the_results": {"notes": ["Without the coupling, neither edge is a threefold level that lies clear of the other bands, so no split-off energy is given.", "The remaining notes are on the crystal's structure and ground state.", "Its volume ends 7% smaller than in the measured structure from which it began. The calculation leaves out thermal and zero-point expansion."]}, "run_times": {"this_property": ["r²SCAN single point, 2 runs (54 atoms): 5 s (3×3×3 k-mesh) and 37 s (80 k-points) on 16 vCPUs.", "r²SCAN single point with band energies, 2 runs (54 atoms, 3×3×3 k-mesh): 37 s (bands at 46 k-points) and 50 s (bands at 85 k-points) on 16 vCPUs (Intel Xeon).", "r²SCAN+SOC single point with band energies (54 atoms, 3×3×3 k-mesh, with a search for the band edges over many further k-points): 61 s on 16 vCPUs (Intel Xeon).", "Together these used 51 vCPU-minutes."]}}